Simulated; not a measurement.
{"formula": "Cs2PdCl4", "space_group": "P4/mmm", "property": "lattice thermal conductivity", "of": {"temperature_K": 300}, "method": {"name": "the phonons' Boltzmann equation with three-phonon, four-phonon and isotope scattering, and wave-like tunnelling between branches, on forces from r²SCAN+rVV10", "program": "The DFT code, phono3py 4.13 and FourPhonon 1.3, with our own scripts for the force constants", "known_error": "In our test of r²SCAN near 300 K on 7 crystals with such strongly damped phonons, it was typically a factor of 1.4 from the measured value, and mostly too low."}, "notes": ["The conductivity is a mean over directions, for the perfect lattice as it is at 0 K, whether or not that survives to this temperature.", "The force constants were fitted to the forces in 98 randomly displaced supercells, with Born charges found by perturbation theory with r²SCAN.", "The strongest bonds set the cubic forces' share, which says little of a loosely held atom.", "The carriers' medians are weighted by the heat that each mode carries, and that of the free path needn't be the product of the other two. These medians follow whichever modes still carry the heat, so more scattering can raise them.", "Branches are counted from the lowest at each wavevector.", "The phonons' mesh has 2,057 wavevectors, and a listed mode's share of the heat is that of all its equivalent wavevectors together. The modes nearest Γ also stand for the longer waves that the mesh misses, so their shares, and those of the lowest frequencies, depend on the mesh.", "Tunnelling between branches is in the conductivity, and is left out of the shares of the heat and of the medians.", "Wavevectors q are in the reciprocal axes of the conventional cell.", "The remaining notes are on the crystal's structure and ground state.", "In our tests on compounds of Rh, Ir, Pd, Pt or Au with oxygen or a halogen, the gap in r²SCAN+rVV10 was typically 30 to 50% narrower than HSE06's, which may itself be too wide."], "caution": "Some of these results are doubtful; see the notes after them.", "values": {"conductivity_W_per_m_K": 0.78, "conductivity_by_axis_W_per_m_K": {"a": 0.7, "b": 0.7, "c": 0.93}, "isotopically_pure_conductivity_W_per_m_K": 0.78, "conductivity_in_100_nm_grains_W_per_m_K": 0.61, "conductivity_by_axis_within_one_100_nm_grain_W_per_m_K": {"a": 0.55, "b": 0.55, "c": 0.74}, "frequency_below_which_heat_is_carried_in_100_nm_grains_cm-1": {"50%": 28, "90%": 56}, "percent_of_heat_by_the_lowest_three_branches_in_100_nm_grains": 78, "lattice_thermal_diffusivity_mm2_per_s": 0.71, "isochoric_heat_capacity_MJ_per_m3_K": 1.1, "heat_carriers": {"median_free_path_nm": 14, "median_speed_km_per_s": 1.4, "median_lifetime_ps": 8.5, "percent_of_heat_capacity_that_carries_half_the_heat": 1.5}, "frequency_below_which_heat_is_carried_cm-1": {"50%": 24, "90%": 53}, "percent_of_heat_by_frequency_cm-1": {"0 to 10": 10, "10 to 20": 31, "20 to 30": 22, "30 to 40": 15, "40 to 50": 9, "50 to 60": 6, "60 to 70": 3, "over 70": 3}, "percent_of_heat_by_branch": {"1": 36, "2": 18, "3": 30, "4": 4, "5": 5, "6": 2, "7 to 21": 5}, "modes_that_carry_the_most_heat": [{"branch": 3, "at": "q = (1/11, 0, 0)", "equivalent_wavevectors": 4, "frequency_cm-1": 10, "speed_km_per_s": 2.5, "lifetime_ps": 110, "percent_of_heat": 5.6}, {"branch": 1, "at": "q = (1/11, 0, 1/17)", "equivalent_wavevectors": 8, "frequency_cm-1": 7, "speed_km_per_s": 1.2, "lifetime_ps": 190, "percent_of_heat": 4.2}, {"branch": 3, "at": "q = (0, 0, 1/17)", "equivalent_wavevectors": 2, "frequency_cm-1": 11, "speed_km_per_s": 2.6, "lifetime_ps": 120, "percent_of_heat": 3.5}, {"branch": 3, "at": "q = (1/11, 0, 1/17)", "equivalent_wavevectors": 8, "frequency_cm-1": 17, "speed_km_per_s": 2.8, "lifetime_ps": 18, "percent_of_heat": 2.0}, {"branch": 3, "at": "q = (1/11, 1/11, 0)", "equivalent_wavevectors": 4, "frequency_cm-1": 14, "speed_km_per_s": 2.4, "lifetime_ps": 43, "percent_of_heat": 1.8}, {"branch": 1, "at": "q = (1/11, 1/11, 0)", "equivalent_wavevectors": 4, "frequency_cm-1": 9, "speed_km_per_s": 1.5, "lifetime_ps": 100, "percent_of_heat": 1.7}, {"branch": 3, "at": "q = (1/11, 1/11, 1/17)", "equivalent_wavevectors": 8, "frequency_cm-1": 20, "speed_km_per_s": 2.7, "lifetime_ps": 14, "percent_of_heat": 1.3}, {"branch": 1, "at": "q = (1/11, 1/11, 1/17)", "equivalent_wavevectors": 8, "frequency_cm-1": 9, "speed_km_per_s": 1.3, "lifetime_ps": 55, "percent_of_heat": 1.3}], "heat_capacity_weighted_anharmonic_linewidth_percent_of_frequency": 6.2, "cubic_forces_at_classical_thermal_displacements_percent_of_harmonic": 24, "four_phonon_percent_of_heat_carrying_phonons_scattering": 14, "tunnelling_percent_of_conductivity": 11}, "structure": {"cell": {"a": 7.395, "c": 4.604}, "sites": [["Cs", "2e", 0, 0.5, 0.5], ["Pd", "1a", 0, 0, 0], ["Cl", "4j", 0.2218, 0.2218, 0]], "relaxed_in": "r²SCAN+rVV10", "starting_structure": "a measured one from the Crystallography Open Database"}, "ground_state": {"method": "r²SCAN+rVV10", "program": "dft", "energy_above_hull_meV_per_atom": 8, "magnetic_order": "none"}, "notes_on_the_results": {"notes": ["The conductivity would be 15% higher without four-phonon scattering, and unchanged in the relaxation-time approximation.", "Our own correction for the longest sound waves, which phono3py's mesh samples poorly, gives 9% of the conductivity.", "The grains' walls are taken to scatter every phonon. The conductivity in grains includes 0.09 W/(m K) of tunnelling, which was calculated again with the walls' scattering added to the modes' widths. The values by axis within one grain include tunnelling.", "Tunnelling isn't calculated again for the mean values without four-phonon scattering and with one isotope of each element, but is held at 0.09 W/(m K).", "By the fitted force constants, the lowest optical mode at Γ is 59 cm⁻¹, moving the atoms mostly perpendicular to c, with 84% of its kinetic energy on Cs; and the lowest mode of the waves that double the cell, at M, is 8 cm⁻¹, moving the atoms mostly perpendicular to c, with 83% of its kinetic energy on Cs and 17% on Cl. Under 40 cm⁻¹ the fit can be off by tens of cm⁻¹, and can hide a weak instability. A mode can be low because its atoms are heavy, so these shares needn't show which atom is held most loosely.", "At 300 K its phonons are strongly damped. Heat then also shifts their frequencies, which is left out, and can change the value by a third or more.", "In its harmonic spectrum, by frozen waves, a mode at Γ or on the zone's boundary is too soft, beside the calculation's noise, to be sure of its frequency or that it's real.", "The remaining notes are on the crystal's structure and ground state.", "The crystal's relaxation began in space group Cmcm with 14 atoms in the primitive cell, and ended within 0.03 Å of the higher symmetry of space group P4/mmm."]}, "run_times": {"this_property": ["Drawing of randomly displaced supercells: 1 s on 4 vCPUs (AMD EPYC).", "r²SCAN+rVV10 single point, 88 runs: from 6 s (21 atoms, 12 k-points) to 15 s (35 atoms, 2×2×2 k-mesh) on 16 vCPUs (AMD EPYC), summing to 14 min.", "r²SCAN+rVV10 single point, 14 runs (21 atoms): from 10 s to 14 s (both of those: 2×2×2 k-mesh) on 4 vCPUs (AMD EPYC), summing to 2.9 min.", "r²SCAN DFPT permittivity and Born charges with their ground state (7 atoms, 54 k-points, further k-points of its own for the field's response): 10 s on 4 vCPUs (AMD EPYC).", "phono3py and FourPhonon, phonon Boltzmann transport with three-phonon scattering and randomly sampled four-phonon processes, after a fit of force constants to given forces (7 atoms, 2,057 three-phonon q-points): 3.3 min on 16 vCPUs (AMD EPYC).", "Together these used 4.7 vCPU-hours."]}}